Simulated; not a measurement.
{"formula": "Zn2SnSiP4", "space_group": "I-4", "property": "point defect", "of": {"defect": "Zn vacancy", "site": ["Zn", "2c", 0, 0.5, 0.25]}, "method": {"name": "r²SCAN supercell at one k-point, searched from several starting structures in PBEsol, corrected for its size, and set against HSE06's band edges", "program": "VASP 6.6.1, with our DFT code for the band edges and the permittivity, and pydefect 0.10.1 for the correction", "known_error": "This sort of defect wasn't checked systematically, but donors' levels deeper than 0.1 eV were 0.4 eV from measured ones on average, and anion vacancies' 0.6 eV; formation energies were 0.5 eV off for Schottky and Frenkel pairs, nearly all in halides, and a like calculation of neutral oxygen vacancies was 0.8 eV off."}, "notes": ["At a charge of 0 or above, the vacancy's holes can bond the anions around it in many ways. So further starting structures brought those anions together, or moved one towards the empty site. The most promising new structures, if any, were also relaxed in r²SCAN, and count where it finds them clearly lower. A still lower one isn't ruled out.", "The remaining notes are on the crystal's structure and ground state.", "The gap in r²SCAN is typically 20 to 30% too narrow, by our tests."], "caution": "Some of these results are doubtful; see the notes after them.", "values": {"host_band_gap_eV": 1.95, "stable_charges": [2, -2], "further_charges_may_be_stable": true, "transition_levels": [{"charges": "+2/-2", "above_valence_band_eV": 0.51, "below_conduction_band_eV": 1.44}], "formation_energy_with_fermi_level_at_valence_band_top_eV": {"+2": 1.65, "+1": 2.18, "0": 2.84, "-1": 3.21, "-2": 3.69}, "formation_energy_with_fermi_level_in_mid_gap_eV": 1.74, "growth_for_these_energies": {"favours_the_defect": "most", "chemical_potentials_from_elements_at_0_K_eV": {"Zn": -0.96}, "in_equilibrium_with": ["the phases into which the crystal would decompose, in its place", "solid ZnSnP₂ from the Materials Project", "solid SnP from our own calculations", "solid ZnSnP₁₄ from the Materials Project"]}, "opposite_growth": {"chemical_potentials_from_elements_at_0_K_eV": {"Zn": -0.14}, "in_equilibrium_with": ["the phases into which the crystal would decompose, in its place", "elemental Sn", "solid ZnSnP₂ from the Materials Project", "solid Zn₃P₂ from the Materials Project"], "adds_to_formation_energy_eV": 0.82}, "capture_of_a_carrier": {"charge_before": 2, "captures": "electron", "zero_phonon_line_eV": 1.41, "relaxation_energy_eV": 0.2, "mean_phonon_energy_meV": 28, "huang_rhys_factor": 7.1, "classical_barrier_to_nonradiative_capture_eV": 1.86, "emission_peak_if_radiative_eV": 1.22, "emission_width_at_300_K_eV": 0.25}}, "structure": {"cell": {"a": 5.512, "c": 10.9}, "sites": [["Zn", "2a", 0, 0, 0], ["Zn", "2c", 0, 0.5, 0.25], ["Sn", "2b", 0, 0, 0.5], ["Si", "2d", 0, 0.5, 0.75], ["P", "8g", 0.2284, 0.2482, 0.8667]], "relaxed_in": "r²SCAN", "starting_structure": "a calculated one from the Open Quantum Materials Database"}, "ground_state": {"method": "r²SCAN", "program": "our DFT code", "energy_above_hull_meV_per_atom": 9, "magnetic_order": "none"}, "notes_on_the_results": {"notes": ["Charges from +2 to −2 were calculated, in a supercell of 48 atoms whose images lie 10.3 Å apart. There, at one mean-value k-point, away from Γ, VASP relaxed 25 defect structures with PBEsol, and then, with r²SCAN, the best at each charge that the defect held. A relaxation stops, often at its first step in the second functional, once it is predicted to gain under 4 meV more in the first or 8 meV in the second, and that gain is counted. One that runs out of steps may have up to 50 meV left. The size correction (after Kumagai and Oba) uses a static permittivity of 12.1. Of two sites it is on the one that is lowest at a charge of −2, by 0.04 eV in PBEsol. Its other charges were started only there, and on another site its levels may differ.", "Aligned by the mean electrostatic potential, HSE06's valence-band top lies 0.30 eV below r²SCAN's, and its conduction-band bottom 0.17 eV above r²SCAN's, whose gap is 1.48 eV with the supercell's settings. These values leave out spin–orbit coupling, which narrows the ground state's gap by 0.02 eV. Unless it is said below, a deep level stays put while those edges move, so its depth changes by that edge's shift.", "The level (+2/−2) takes more than one electron at once (negative U), and there the charge +1 lies 0.02 eV higher, 0 lies 0.18 eV higher and −1 lies 0.03 eV higher.", "At a charge of −2, its 4 nearest P (at first 2.39 Å away) move about 0.1 Å inwards. At a charge of +2, one P atom nearby moves 2.5 Å, into the empty site, and then has 3 P at 2.24 to 2.34 Å.", "At a charge of 0 it or the atoms near it can rearrange, but the best such structure that was found misses being stable by 0.18 eV where it comes nearest: one P atom nearby moves 1.0 Å towards the site, and then has 1 Si at 2.39 Å, 1 P at 2.52 Å and 1 Sn at 2.63 Å.", "These energies put the crystal 9 meV per atom above its competing phases of other formulas, which is within the functional's error, so it is taken as level with them, which narrows the chemical potentials' range or fixes them.", "At a charge of +2 the defect can capture an electron from the conduction-band bottom, which frees 1.41 eV. The atoms then move, by 2.6 amu^½ Å in mass-weighted distance, and give 0.20 eV to phonons, so the emission peaks at 1.22 eV. By the forces that set off that motion, the phonons' mean energy is 28 meV, and so the Huang–Rhys factor is 7.1. That makes the band 0.18 eV wide at half its height in the cold, and 0.25 eV at 300 K. The two states' parabolas cross 1.9 eV up, which is the classical barrier to capture without light. Any error in HSE06's gap passes into these energies. This capture is at the level (+2/+1), 0.53 eV above the valence-band top and 1.41 eV below the conduction-band bottom. That isn't among the levels above, since the state at a charge of +1 misses being stable by 0.02 eV where it comes nearest. In that state, with one unpaired electron and 36% of the atoms' spin on one Si, one P atom nearby moves 2.4 Å, into the empty site, and then has 3 P at 2.24 to 2.34 Å. Stiff modes rule the phonons' mean energy, so the Huang–Rhys factor is a lower bound. In our tests in GaN, this method's emission peaks were 0.15 to 0.9 eV too low.", "With the Fermi level at the valence-band top, Sn on Zn's site and a distant vacancy of Sn together cost 1.1 eV less, so there this vacancy may turn into such a pair.", "With the Fermi level less than 0.11 eV below the conduction-band bottom its energy is below zero, so it would form until it had pushed the Fermi level back.", "At a charge of +2 it has in effect become P on Zn's site beside a vacancy of P. No barrier to that change was calculated, so a plain vacancy may persist, with other levels. Only the nearest neighbours are listed, so longer bonds may be left out."]}, "run_times": {"this_property": ["Our DFT code, r²SCAN single point (8 atoms, 4×4×4 k-mesh): 6 s on 4 vCPUs (Intel Xeon 6975P-C).", "Our DFT code, HSE06 single point with band energies (8 atoms, 5×5×5 k-mesh, bands at 6 k-points): 51 s on 16 vCPUs (AMD EPYC).", "Our DFT code, r²SCAN single point with band energies (8 atoms, 128 k-points, bands at 4 k-points): 5 s on 4 vCPUs (Intel Xeon 6975P-C).", "Our DFT code, r²SCAN DFPT Γ-point phonons, permittivity and Born charges with their ground state (8 atoms, 5×5×5 k-mesh, further k-points of its own for the field's response): 18 s on 16 vCPUs (AMD EPYC).", "pydefect, finite-size charge corrections, 23 runs: 2 to 4 s each on 4 vCPUs (AMD EPYC), summing to 57 s.", "Its runs, timed or not, include those on the perfect crystal, and any on an element, but not those behind its hull of competing phases."]}}